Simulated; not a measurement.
{"formula": "EuF2", "space_group": "Fm-3m", "property": "the electronic and static permittivities, Born charges and optical vibrations at Γ", "method": {"name": "the dielectric response, starting from the crystal as relaxed in r²SCAN0", "program": "our DFT code", "run_in": "PBEsol+U", "as_run": ["A magnet's response isn't set up here in r²SCAN0, and r²SCAN gave no gap of 0.3 eV or more, so the crystal was relaxed again in PBEsol+U, with a U of 8.8 eV on Eu. Its cell is then 0.4% smaller, and its gap on the k-mesh is 3.59 eV."], "in_general": "Perturbation theory gives the electronic permittivity and, except in most magnets, the Born charges. Where it can't take the ground state's functional, another stands in. Harmonic vibrations give the ions' part. Against measurements, r²SCAN's electronic permittivity was typically 5% off (HSE06's 2%), at worst 31% high or 66% low, and the top frequency 3%. Across 120 crystals, r²SCAN's static permittivity was typically 4% off below 20, and 21% above. Our DFT code gives the electrons' response and force constants. A repeat uses VASP. Our own scripts take slopes where runs give only forces or Berry phases, impose symmetry and sum rules, find the modes, and apply Gonze and Lee's formulas.", "caveats": ["In our tests on other crystals, without a U, PBEsol's electronic permittivity was typically 10% above measurement, and more at narrow gaps."]}, "notes": ["Our DFT code calculated the response to a field and the vibrations at Γ by perturbation theory in PBEsol+U, for the relaxed crystal, in its magnetic order."], "values": {"electronic_permittivity": 2.53, "static_permittivity": 8.6, "refractive_index": 1.591, "birefringence": 0, "lowest_optical_vibration_at_Γ_in_cm⁻¹": 190, "highest_vibration_at_Γ_without_the_longitudinal_shift_in_cm⁻¹": 282, "highest_vibration_at_Γ_with_the_longitudinal_shift_in_cm⁻¹": 348}, "structure": {"cell": {"a": 5.813}, "sites": [["Eu", "4a", 0, 0, 0], ["F", "8c", 0.25, 0.25, 0.25]], "relaxed_in": "r²SCAN0", "starting_structure": "a measured one from the Crystallography Open Database"}, "notes_on_the_results": {"notes": ["A magnet's response isn't set up here in r²SCAN0, and r²SCAN gave no gap of 0.3 eV or more, so the crystal was relaxed again in PBEsol+U, with a U of 8.8 eV on Eu. Its cell is then 0.4% smaller, and its gap on the k-mesh is 3.59 eV. In our tests on other crystals, without a U, PBEsol's electronic permittivity was typically 10% above measurement, and more at narrow gaps.", "Electronic permittivity ε∞, with the ions held: 2.53. Well below the gap and above the vibrations, the mean gives a refractive index of 1.591.", "Born charges in e, as means over directions: Eu +2.55, F −1.28.", "Static permittivity, with the ions free and the cell held: 8.55. The ions' part comes from the vibration at 190 cm⁻¹, whose kinetic energy is 80% F and 20% Eu.", "Optical vibrations at Γ, without the longitudinal shift, in cm⁻¹: 190* (×3), 282 (×3). Those marked * are infrared-active. The lowest one's kinetic energy is 80% F and 20% Eu, and the highest one's 100% F. With the field that a long polar wave brings, the highest frequency in any direction is 348 cm⁻¹, and that vibration's kinetic energy is 80% F and 20% Eu."]}, "run_times": {"this_calculation": ["Our DFT code, r²SCAN single point (3 atoms, 6×6×6 k-mesh, spin-polarised): 3 s on 4 vCPUs (AMD EPYC).", "Our DFT code, r²SCAN relaxation (3 atoms, 9×9×9 k-mesh, spin-polarised, 4 steps): 10 s on 4 vCPUs (AMD EPYC).", "Our DFT code, r²SCAN relaxation (3 atoms, 16×16×16 k-mesh, spin-polarised, 2 steps): 6 s on 16 vCPUs (AMD EPYC).", "Our DFT code, PBEsol+U single point, 2 runs (3 atoms, spin-polarised): 2 s (6×6×6 k-mesh) and 3 s (9×9×9 k-mesh) on 4 vCPUs (Intel Xeon).", "Our DFT code, PBEsol+U relaxation (3 atoms, 6×6×6 k-mesh, spin-polarised, 4 steps): 5 s on 4 vCPUs (Intel Xeon).", "Our DFT code, PBEsol+U single point with band energies, 2 runs (3 atoms, 9×9×9 k-mesh, spin-polarised): 3 s (bands at 47 k-points) and 3 s (bands at 6 k-points) on 4 vCPUs (Intel Xeon).", "Our DFT code, PBEsol+U DFPT Γ-point phonons, permittivity and Born charges with their ground state (3 atoms, 6×6×6 k-mesh, spin-polarised): 13 s on 4 vCPUs (Intel Xeon).", "Together these used 4.4 vCPU-minutes."]}}